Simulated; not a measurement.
{"formula": "Zr2FeP2", "space_group": "C2/m", "property": "altermagnetism and spin splitting", "method": {"name": "r²SCAN", "program": "dft", "known_error": "Its classing of a given order agreed with a second analysis for all 137 antiferromagnets in our tests, so it is as sure as the calculated order and structure."}, "notes": ["These values belong to the calculated collinear order, which may well not be the real one, and another order would have others.", "In the calculated order, spins are opposed in all of the Fe–Fe pairs at 3.87 Å and in none at 3.89 Å. The real crystal's pattern can be another.", "The remaining notes are on the crystal's structure and ground state.", "r²SCAN puts the magnetic metals Cr, Fe and Co too low in energy beside many of their compounds, so one that has been made can seem unstable, most of all where that element is among its competing phases.", "r²SCAN can give a metal moments that are too large, or that the real one lacks, and can choose the wrong order."], "structure": {"cell": {"a": 6.683, "b": 3.889, "c": 12.445, "beta": 90.12}, "sites": [["Zr", "4i", 0.3321, 0, 0.3857], ["Zr", "4i", 0.3344, 0, 0.115], ["Fe", "4i", 0.0043, 0, 0.2277], ["P", "2a", 0, 0, 0], ["P", "2c", 0, 0, 0.5], ["P", "4i", 0.3325, 0, 0.7476]], "relaxed_in": "r²SCAN", "starting_structure": "a guess, made by putting other elements into another crystal's structure, and relaxing or resizing it with learned potentials"}, "values": {"is_altermagnet": false, "largest_spin_moment_within_a_sphere_μB": 1.44}, "ground_state": {"method": "r²SCAN", "program": "dft", "energy_above_hull_meV_per_atom": 79, "magnetic_order": "antiferromagnetic"}, "notes_on_the_results": {"notes": ["It isn't an altermagnet, since a translation takes one spin's atoms to the other's, which makes the two spins' bands the same at every k-point. None of the orders that were searched is one.", "The remaining notes are on the crystal's structure and ground state.", "The crystal's relaxation began in space group P6_3/mmc with 10 atoms in the primitive cell, and didn't keep that symmetry.", "Against the structure on which the magnetic orders were first compared, the lowest one's relaxation shifts atoms by up to 0.28 Å."]}}